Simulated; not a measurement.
{"formula": "Rb2Rh3Se4", "space_group": "Fmmm", "property": "orbital make-up of the electronic states", "method": {"name": "r²SCAN+rVV10, with Löwdin's projections of the states", "program": "our DFT code", "known_error": "In our tests on 61 crystals, our DFT code and VASP agreed within 0.05 eV on a centre and 1 point on a share nine times in ten, but another choice of orbitals often changes a share by 10 to 60% of itself, and typically moves a centre by 0.1 eV, or by 0.3 for an early metal's d and 0.7 for a metal's p."}, "notes": ["Our DFT code projects the states on free atoms' orbitals, made orthogonal by Löwdin's method, and our own script averages over energy, so counts and shares are approximate.", "A shell's centre is the mean energy of the middle 80% of its filled states, over all its element's atoms, and its marks are the means around their 10% and 90% points. Its count includes its share of the bonds, so a formally empty shell has one too.", "Energies are from the valence-band top, and states are counted down to −12 eV, or −17 for Rb 4p and Se 4p. A shell may have gaps between its marks, so its centre is a mean and needn't be a level. Weight in a distant band can pull a mark far out, and the centre too.", "The shares of the highest filled and the lowest empty state are means over any states that are degenerate with them. Those within 0.3 eV can differ, since a flatter band nearby can outweigh that state.", "The rest of the states lies in shells that aren't named, such as most elements' outer s, or in no orbital, as between the atoms. Most metals' empty p shells aren't projected on, so their neighbours' counts and shares take in part of that weight.", "These states are calculated without spin–orbit coupling, which would split Rb 4p and Se 4p.", "The remaining notes are on the crystal's structure and ground state.", "Without a U, the gap in r²SCAN+rVV10 of a compound with moments on an open d shell can be several times too narrow.", "r²SCAN+rVV10 can choose the wrong magnetic order, or give one to a crystal that really has none."], "caution": "The crystal's structure or ground state is in some doubt; see the notes after the results.", "structure": {"cell": {"a": 6.139, "b": 10.605, "c": 13.929}, "sites": [["Rb", "8i", 0, 0, 0.3493], ["Rh", "4a", 0, 0, 0], ["Rh", "8e", 0.25, 0.25, 0], ["Se", "16m", 0, 0.1666, 0.1212]], "relaxed_in": "r²SCAN+rVV10", "starting_structure": "a calculated one from the Alexandria database"}, "values": {"filled_shells": {"Rb 4p": {"electrons_per_atom": 6.0, "centre_eV": -11.34, "lower_mark_eV": -11.5, "upper_mark_eV": -11.2}, "Rh 4d": {"electrons_per_atom": 8.1, "centre_eV": -2.24, "lower_mark_eV": -4.8, "upper_mark_eV": -0.8}, "Se 4p": {"electrons_per_atom": 4.5, "centre_eV": -3.41, "lower_mark_eV": -5.3, "upper_mark_eV": -0.9}}, "shares_within_0.3_eV_of_the_valence_band_top_percent": {"Rh 4d": 54, "Se 4p": 41, "the rest": 4}, "shares_within_0.3_eV_of_the_conduction_band_bottom_percent": {"Rh 4d": 60, "Se 4p": 37, "the rest": 3}, "shares_of_the_highest_filled_state_percent": {"Rh 4d": 69, "Se 4p": 25, "the rest": 6}, "shares_of_the_lowest_empty_state_percent": {"Rh 4d": 52, "Se 4p": 47, "the rest": 2}}, "ground_state": {"method": "r²SCAN+rVV10", "program": "our DFT code", "energy_above_hull_meV_per_atom": 27, "magnetic_order": "antiferromagnetic"}, "notes_on_the_results": {"notes": ["The highest energy at which Rb 4p holds most of the states is −11.17 eV, and the next band begins 4.75 eV above that.", "The remaining notes are on the crystal's structure and ground state.", "The ground state leaves out spin–orbit coupling, which is strong on Rh, and can change or remove the moments, and with them the order and any gap."]}, "run_times": {"this_property": ["Our DFT code, r²SCAN+rVV10 single point with density of states (18 atoms, 108 k-points, 484-point k-mesh for the density of states, spin-polarised): 46 s on 16 vCPUs (AMD EPYC)."]}}